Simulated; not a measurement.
{"formula": "Al2SiO5", "space_group": "Pnnm", "property": "point defect", "of": {"defect": "Ti on Al's site", "site": ["Al", "4e", 0, 0, 0.2418]}, "method": {"name": "HSE06 supercell at one k-point, with the atoms held where r²SCAN left them after a search in PBEsol, and corrected for its size", "program": "VASP 6.6.1, with our DFT code for the band gap and the permittivities, and pydefect 0.10.1 for the correction", "known_error": "Twenty donors' levels were 0.13 eV from measured ones on average, but the eight deeper than 0.1 eV were 0.3 off and the worst 1.2."}, "notes": ["Where Ti has a partly filled d or f shell, its levels are less sure, since its structures and spins come from semilocal functionals, and a hybrid too can misplace such a shell.", "Each charge's spin was chosen at a k-point that splits degenerate levels, and in PBEsol unless another came close there, so a higher one may be the true one. Only the nearest neighbours are listed, so longer bonds may be left out.", "The remaining notes are on the crystal's structure and ground state.", "The gap in r²SCAN is typically 20 to 30% too narrow, by our tests."], "caution": "Some of these results are doubtful; see the notes after them.", "structure": {"cell": {"a": 7.791, "b": 7.897, "c": 5.558}, "sites": [["Al", "4e", 0, 0, 0.2418], ["Al", "4g", 0.1297, 0.3612, 0], ["Si", "4g", 0.2462, 0.7484, 0], ["O", "4g", 0.0773, 0.1371, 0], ["O", "4g", 0.1029, 0.5999, 0], ["O", "4g", 0.4247, 0.6376, 0], ["O", "8h", 0.2298, 0.8666, 0.2396]], "relaxed_in": "r²SCAN", "starting_structure": "a measured one from the Crystallography Open Database"}, "values": {"host_band_gap_eV": 6.83, "stable_charges": [1, 0, -1], "transition_levels": [{"charges": "+1/0", "above_valence_band_eV": 3.5, "below_conduction_band_eV": 3.32}, {"charges": "0/-1", "above_valence_band_eV": 5.88, "below_conduction_band_eV": 0.95}]}, "ground_state": {"method": "r²SCAN", "program": "our DFT code", "energy_above_hull_meV_per_atom": 0, "magnetic_order": "none"}, "notes_on_the_results": {"notes": ["Charges from +1 to −3 were calculated, in a supercell of 64 atoms whose images lie 9.6 Å apart. There, at one mean-value k-point, away from Γ, VASP relaxed 23 defect structures with PBEsol, and then, with r²SCAN, the best at each charge that the defect held. A relaxation stops, often at its first step in the second functional, once it is predicted to gain under 4 meV more in the first or 8 meV in the second, and that gain is counted. One that runs out of steps may have up to 50 meV left. The size correction (after Kumagai and Oba) uses a static permittivity of 5.4 to 8.6 by axis. Of two sites it is on the one that is lowest at a charge of +1, by 0.05 eV in PBEsol. Its other charges were started only there, and on another site its levels may differ.", "VASP then ran HSE06 on three of the defect's structures and on the perfect cell, with the atoms held. Those are the states that were stable in r²SCAN or might become so, with any other spin that lay lowest in PBEsol but that neither of the two could hold, and the hybrid hasn't tested any other charge. The valence-band top is the perfect cell's highest level, moved by r²SCAN's step from its k-point to the true top, and the gap of 6.8 eV is HSE06's by our DFT code.", "As the Fermi level rises through the gap, the defect's charge goes from +1 to 0, then −1. (+1/0) lies 3.50 eV above the valence-band top and 3.32 eV below the conduction-band bottom. (0/−1) lies 5.88 eV above the valence-band top and 0.95 eV below the conduction-band bottom.", "Counting from the valence-band top, the study from r²SCAN's energies, in the same gap, has (+1/0) at 3.95 eV; (0/−1) at 6.01 eV.", "At a charge of +1, it has 6 O at 1.84 to 2.09 Å, where Al had 6 O at 1.83 to 2.08 Å. At a charge of 0, with one unpaired electron and 97% of the atoms' spin on one Ti, it has 6 O at 1.97 to 2.12 Å, where Al had 6 O at 1.83 to 2.08 Å. At a charge of −1, with two unpaired electrons and 97% of the atoms' spin on one Ti, it has 6 O at 2.07 to 2.19 Å, where Al had 6 O at 1.83 to 2.08 Å.", "HSE06 often makes so wide a gap too narrow, by a few tenths of an eV or, in the widest, by over 2 eV, so levels may lie further from one edge or both than is given, and one just inside the true gap may be missed.", "Another form of this crystal is 2 meV per atom lower, so this one may be unstable to a distortion that this supercell can't hold."]}, "run_times": {"this_property": ["Our DFT code, r²SCAN single point (32 atoms, 24 k-points): 11 s on 4 vCPUs (AMD EPYC).", "Our DFT code, HSE06 single point (32 atoms, 16 k-points): 43 s on 16 vCPUs (AMD EPYC).", "Our DFT code, r²SCAN single point with band energies (32 atoms, 54 k-points, bands at 4 k-points): 16 s on 4 vCPUs (AMD EPYC).", "Our DFT code, r²SCAN DFPT Γ-point phonons, permittivity and Born charges with their ground state (32 atoms, 24 k-points, further k-points of its own for the field's response): 50 s on 16 vCPUs (AMD EPYC).", "pydefect, finite-size charge corrections, 26 runs: 2 to 3 s each on 4 vCPUs (AMD EPYC), summing to 61 s.", "Its runs, timed or not, include those on the perfect crystal, and the semilocal search for the defect's structures."]}}